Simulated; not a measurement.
{"subject": "Diffusion of Zr along the coincidence interface of Al(111) with Ti-terminated TiN(111)", "series": ["Solutes and the host's own atoms diffusing along the coincidence interface of Al(111) with Ti-terminated TiN(111), in which the moving element changes", "Diffusion of Zr along interfaces of Al (fcc), in which the liner or cap changes"], "method": "Plane-wave PAW r²SCAN, at a cutoff of 510 eV, with no spin–orbit coupling, zero-point energy, tunnelling or entropy. The periodic cell has 161 sites and one defect, 10.2 Å from its images. Its size is fixed, as are the atoms at its second interface, 13.9 Å away through the Al and 9.6 Å on the other side. The perfect crystal's cell has 108 sites, and meshes that are about as dense. The perfect crystal's lowest form was also relaxed in r²SCAN in a cell of 256 sites. That changes its lowest energy by -0.13 eV in r²SCAN, and the segregation energies count from there. PBEsol and RPBE take r²SCAN's change. The perfect crystal's barriers are still the smaller cell's. A learned potential proposed the defect's forms and the hops between them, some of several atoms at once, from 4.5 Å into the Al, where heights are negative, to 1.0 Å beyond the interface. The guest wasn't tried on the sites of the TiN or inside that, where it may lie lower. An optimiser of ours then relaxed on r²SCAN's forces the forms that might be lowest, and the forms and saddles of the lowest routes, aiming at 0.03 eV/Å, on 4 k-points and with a Gaussian smearing of 0.25 eV. Those runs had no spin. It passed by those of the host's hops that the potential, corrected by the case's DFT results, put about 0.3 eV or more under their route's top. For some lesser hop it found only a path that stays under the route's top, and no saddle. Hops in which atoms pass from site to site in a ring round the cell were left out. Each relaxed hop was traced from end to end, in steps that move no atom by more than about 1 Å, so a short one may have no points but its ends and its top. No frequencies were calculated. Each energy is a single point on 28 k-points, with a search for lower electronic states, extrapolated from a smearing of 0.15 eV. There the program solves a few k-points and interpolates to the rest, and the search's trials take a coarser mesh. The other methods are such single points on r²SCAN's deciding structures, on 28 k-points, scaled to their own volume of Al: PBEsol (480 eV, lengths × 1.0048) and RPBE (480 eV, lengths × 1.0177). Lengths, charges and moments are r²SCAN's. A route is a chain of hops that carries Zr on without end, at least partly along the named direction, and its migration barrier is its highest point over that defect's lowest form. A guest and its vacancy or extra atom travel together, within about half the cell's width, so routes on which they part are left out. Each activation energy counts from the lowest state in its own cell, so where the interface binds the mover it can have a higher one than the crystal and still carry more. An activation energy adds the cost of forming that defect from the lowest state of Zr in the same cell, with the host's atoms taken from or given to the perfect crystal.", "known_errors": "In random cases without a gap, a second search, twice as hard and on another potential, changed the easiest direction's value by 0.03 eV on average (2% of the mean value), and by over 0.1 eV in 4 of 32, and the other direction's by 0.02 eV on average (1% of the mean value), and by over 0.1 eV in 3 of 32. In tests, mostly of metals' grain boundaries, a new search in a cell of about twice the area changed the easiest direction's value by 0.15 eV on average (8% of the mean value), and by over 0.1 eV in 7 of 12, and the other direction's by 0.13 eV on average (6% of the mean value), and by over 0.1 eV in 3 of 11. One ordered boundary or interface at 0 K isn't a real one, which is more disordered and has many routes. Ti in Al still feels its images in these cells. ", "lab_check": "This sort missed its lab check, of activation energies along wires' interfaces. Differences between liners or caps were off by 0.39 eV, or 128% of their measured size. Real liners and caps are often amorphous, and ours are crystals.", "clean_interface": {"method": "r²SCAN", "surface_cells_of_wire_and_partner": [13, 12], "angle_between_their_shortest_lattice_vectors_deg": 16.1, "wire_strain_percent": 0, "partner_principal_strains_percent": [-1.7, -1.7], "wire_thickness_A": 13.9, "partner_thickness_A": 9.6, "wire_atoms_in_a_full_layer": 13, "wire_atoms_added_at_the_interface": -1, "wires_outer_layers": [{"atoms": 12, "spacing_from_the_partners_first_layer_A": 2.22}], "pairs_across_the_interface": {"Al-N": {"shortest_A": 3.73}, "Al-Ti": {"shortest_A": 2.75, "within_3.37_A": {"pairs_per_nm2": 40.1, "mean_A": 2.79}}}, "work_of_parting_one_layer_within_the_wire_J_m2": 1.79, "found_by": "learned potentials' searches over translations and the number of the wire's atoms, with the lowest forms relaxed in r²SCAN. The orientation and termination were chosen, and the interface was kept sharp."}, "in_the_perfect_crystal": [{"defect": "Zr on a site", "searched": {"PET-MAD": {"starts": 5, "forms": 1}, "r²SCAN": {"forms": 1}}, "forms": [{"form": "A", "Zr": {"neighbours_A": {"Al": [2.86, 2.86, 2.86, 2.86, 2.86, 2.86, 2.87, 2.87, 2.87, 2.87, 2.87, 2.87]}, "next_atom_beyond_those_A": 3.99, "Voronoi_volume_A3": 16.6, "from_the_nearest_Al_site_A": 0.0}, "over_the_lowest_form_eV": {"r²SCAN": 0.0}}], "lowest_form_over_the_lowest_state_of_Zr_here_eV": {"r²SCAN": 0.0, "PBEsol": 0.0, "RPBE": 0.0}}, {"defect": "Zr in place of Al, with one Al vacancy", "searched": {"PET-MAD": {"starts": 20, "forms": 5, "paths": 9}, "r²SCAN": {"forms": 5, "paths": 1}}, "forms": [{"form": "A", "Zr": {"neighbours_A": {"Al": [2.85, 2.86, 2.86, 2.86, 2.86, 2.86, 2.86, 2.86, 2.87, 2.88, 2.88, 2.88]}, "next_atom_beyond_those_A": 3.98, "Voronoi_volume_A3": 16.6, "from_the_nearest_Al_site_A": 0.03}, "emptiest_Al_site_before_it_was_emptied": {"neighbours_A": {"Al": [2.82, 2.82, 2.82, 2.82, 2.82, 2.82, 2.82, 2.82, 2.82, 2.82, 2.82, 2.82]}, "next_atom_beyond_those_A": 3.99, "Voronoi_volume_A3": 15.9}, "nearest_atom_to_that_site_now_A": 2.76, "Zr_to_that_A": 3.97, "over_the_lowest_form_eV": {"r²SCAN": 0.0}}, {"form": "B", "Zr": {"neighbours_A": {"Al": [2.85, 2.86, 2.86, 2.86, 2.86, 2.86, 2.87, 2.87, 2.87, 2.87, 2.88, 2.9]}, "next_atom_beyond_those_A": 3.98, "Voronoi_volume_A3": 16.7, "from_the_nearest_Al_site_A": 0.02}, "emptiest_Al_site_before_it_was_emptied": {"neighbours_A": {"Al": [2.82, 2.82, 2.82, 2.82, 2.82, 2.82, 2.82, 2.82, 2.82, 2.82, 2.82, 2.82]}, "next_atom_beyond_those_A": 3.99, "Voronoi_volume_A3": 15.9}, "nearest_atom_to_that_site_now_A": 2.73, "Zr_to_that_A": 5.63, "over_the_lowest_form_eV": {"r²SCAN": 0.04}}, {"form": "C", "Zr": {"neighbours_A": {"Al": [2.84, 2.84, 2.84, 2.85, 2.86, 2.87, 2.9, 2.9, 2.9, 2.91, 2.94]}, "next_atom_beyond_those_A": 3.75, "Voronoi_volume_A3": 18.3, "from_the_nearest_Al_site_A": 0.15}, "emptiest_Al_site_before_it_was_emptied": {"neighbours_A": {"Al": [2.82, 2.82, 2.82, 2.82, 2.82, 2.82, 2.82, 2.82, 2.82, 2.82, 2.82, 2.82]}, "next_atom_beyond_those_A": 3.99, "Voronoi_volume_A3": 15.9}, "nearest_atom_to_that_site_now_A": 2.68, "Zr_to_that_A": 2.68, "over_the_lowest_form_eV": {"r²SCAN": 0.24}}], "lowest_form_over_the_lowest_state_of_Zr_here_eV": {"r²SCAN": 0.6, "PBEsol": 0.65, "RPBE": 0.54}, "main_hops": [{"hop": 1, "between_forms": ["C", "C"], "atoms_that_move_A": [["Zr", 2.53]], "Zr_at_the_top": {"neighbours_A": {"Al": [2.71, 2.71, 2.71, 2.71, 3.07, 3.08, 3.08, 3.08]}, "next_atom_beyond_those_A": 3.63, "Voronoi_volume_A3": 20.8, "Bader_charge_e": 0.74}, "top_over_its_two_ends_eV": {"r²SCAN": [1.07, 1.07]}, "top_over_the_lowest_form_eV": {"r²SCAN": 1.31}}], "lowest_route_in_any_direction": {"hops_in_a_repeat": 5, "repeat_A": 2.83, "highest_hop": 1, "migration_barrier_eV": {"r²SCAN": 1.31, "PBEsol": 1.29, "RPBE": 1.23}}}, {"defect": "Zr as an interstitial, or on a site beside an interstitial Al atom", "not_calculated": "The learned potential put this defect's forms, and any routes that it found, over 1 eV above another's."}], "at_the_interface": [{"defect": "Zr on a site", "searched": {"PET-MAD": {"starts": 25, "forms": 9}, "r²SCAN": {"forms": 4}}, "forms": [{"form": "A", "Zr": {"height_A": -3.47, "neighbours_A": {"Al": [2.81, 2.84, 2.85, 2.87, 2.87, 2.88, 2.88, 2.89, 2.9, 2.92, 2.94, 2.98]}, "next_atom_beyond_those_A": 3.96, "Voronoi_volume_A3": 17.0, "from_the_nearest_Al_site_A": 0.17}, "over_the_lowest_form_eV": {"r²SCAN": 0.0}}], "lowest_form_over_the_lowest_state_of_Zr_here_eV": {"r²SCAN": 0.0, "PBEsol": 0.0, "RPBE": 0.0}}, {"defect": "Zr in place of Al, with one Al vacancy", "searched": {"PET-MAD": {"starts": 216, "forms": 187, "paths": 151}, "r²SCAN": {"forms": 16, "paths": 12, "further_tops_looked_at": 6}}, "forms": [{"form": "A", "Zr": {"height_A": -3.52, "neighbours_A": {"Al": [2.8, 2.86, 2.89, 2.92, 2.92, 2.92, 2.95, 2.96, 3.0, 3.0, 3.01, 3.04]}, "next_atom_beyond_those_A": 3.6, "Voronoi_volume_A3": 17.9, "from_the_nearest_Al_site_A": 1.23}, "emptiest_Al_site_before_it_was_emptied": {"height_A": -3.49, "neighbours_A": {"Al": [2.79, 2.79, 2.79, 2.85, 2.85, 2.85, 2.86, 2.86, 2.86, 2.89, 2.89, 2.89]}, "next_atom_beyond_those_A": 4.0, "Voronoi_volume_A3": 16.3}, "nearest_atom_to_that_site_now_A": 1.71, "Zr_to_that_A": 1.75, "host_atoms_well_off_their_sites": 8, "over_the_lowest_form_eV": {"r²SCAN": 0.0}}, {"form": "B", "Zr": {"height_A": -3.54, "neighbours_A": {"Al": [2.75, 2.89, 2.89, 2.89, 2.92, 2.94, 2.95, 2.98, 2.99, 3.03, 3.11, 3.17, 3.26]}, "next_atom_beyond_those_A": 4.1, "Voronoi_volume_A3": 18.0, "from_the_nearest_Al_site_A": 0.93}, "emptiest_Al_site_before_it_was_emptied": {"height_A": -3.49, "neighbours_A": {"Al": [2.79, 2.79, 2.79, 2.85, 2.85, 2.85, 2.86, 2.86, 2.86, 2.89, 2.89, 2.89]}, "next_atom_beyond_those_A": 4.0, "Voronoi_volume_A3": 16.3}, "nearest_atom_to_that_site_now_A": 1.72, "Zr_to_that_A": 3.29, "host_atoms_well_off_their_sites": 8, "over_the_lowest_form_eV": {"r²SCAN": 0.03}}, {"form": "C", "Zr": {"height_A": -3.47, "neighbours_A": {"Al": [2.75, 2.78, 2.79, 2.87, 2.9, 2.9, 2.93, 2.94, 2.98, 3.01, 3.05, 3.2]}, "next_atom_beyond_those_A": 3.7, "Voronoi_volume_A3": 17.5, "from_the_nearest_Al_site_A": 0.48}, "emptiest_Al_site_before_it_was_emptied": {"height_A": -3.47, "neighbours_A": {"Al": [2.72, 2.76, 2.81, 2.83, 2.84, 2.85, 2.86, 2.87, 2.87, 2.88, 2.97, 3.08]}, "next_atom_beyond_those_A": 3.96, "Voronoi_volume_A3": 16.5}, "nearest_atom_to_that_site_now_A": 2.47, "Zr_to_that_A": 4.92, "over_the_lowest_form_eV": {"r²SCAN": 0.81}}, {"form": "D", "Zr": {"height_A": -3.45, "neighbours_A": {"Al": [2.73, 2.79, 2.81, 2.83, 2.84, 2.88, 2.91, 2.95, 2.98, 3.02, 3.2]}, "next_atom_beyond_those_A": 3.58, "Voronoi_volume_A3": 18.3, "from_the_nearest_Al_site_A": 0.51}, "emptiest_Al_site_before_it_was_emptied": {"height_A": -3.52, "neighbours_A": {"Al": [2.73, 2.76, 2.77, 2.81, 2.81, 2.85, 2.85, 2.85, 2.86, 2.87, 2.88]}, "next_atom_beyond_those_A": 3.5, "Voronoi_volume_A3": 16.5}, "nearest_atom_to_that_site_now_A": 2.53, "Zr_to_that_A": 3.1, "over_the_lowest_form_eV": {"r²SCAN": 1.0}}], "main_hops": [{"hop": 1, "between_forms": ["B", "D"], "atoms_that_move_A": [["Al", 2.29], ["Zr", 2.24], ["Al", 1.69], ["Al", 1.58], ["Al", 1.53], ["Al", 1.28], ["Al", 1.25], ["Al", 0.81]], "Zr_at_the_top": {"height_A": -3.54, "neighbours_A": {"Al": [2.74, 2.75, 2.8, 2.84, 2.89, 2.98, 3.11, 3.12, 3.2, 3.2, 3.22, 3.27]}, "next_atom_beyond_those_A": 3.7, "Voronoi_volume_A3": 19.9}, "top_over_its_two_ends_eV": {"r²SCAN": [1.29, 0.32]}, "top_over_the_lowest_form_eV": {"r²SCAN": 1.32}}, {"hop": 2, "between_forms": ["C", "one that isn't listed"], "atoms_that_move_A": [["Al", 2.86]], "Al_at_the_top": {"height_A": -3.45, "neighbours_A": {"Al": [2.6, 2.61, 2.65, 2.71, 2.9, 3.12, 3.13, 3.25]}, "next_atom_beyond_those_A": 3.47, "Voronoi_volume_A3": 20.3}, "top_over_the_lowest_form_eV": {"r²SCAN": 1.38}}, {"hop": 3, "between_forms": ["C", "D"], "atoms_that_move_A": [["Al", 2.57]], "Al_at_the_top": {"height_A": -3.46, "neighbours_A": {"Al": [2.61, 2.63, 2.65, 2.65]}, "next_atom_beyond_those_A": 3.0, "Voronoi_volume_A3": 20.5}, "top_over_its_two_ends_eV": {"r²SCAN": [0.64, 0.45]}, "top_over_the_lowest_form_eV": {"r²SCAN": 1.46}}], "lowest_route_along_[-101]": {"hops_in_a_repeat": 25, "repeat_A": {"[-101]": 7.06, "[1-21]": 7.34}, "highest_hop": 3, "migration_barrier_eV": {"r²SCAN": 1.46, "PBEsol": 1.36, "RPBE": 1.25}}, "lowest_route_along_[1-21]": {"hops_in_a_repeat": 25, "repeat_A": {"[-101]": 7.06, "[1-21]": 7.34}, "highest_hop": 3, "migration_barrier_eV": {"r²SCAN": 1.46, "PBEsol": 1.36, "RPBE": 1.25}}}, {"defect": "Zr as an interstitial, or on a site beside an interstitial Al atom", "not_calculated": "The learned potential put this defect's forms, and any routes that it found, over 1 eV above another's."}], "result": {"in the perfect crystal": {"carried_in_r²SCAN_by": "Zr in place of Al, with one Al vacancy", "activation_energy_eV": {"r²SCAN": 1.91, "PBEsol": 1.95, "RPBE": 1.77}}, "along [-101]": {"carried_in_r²SCAN_by": "Zr in place of Al, with one Al vacancy", "activation_energy_eV": {"r²SCAN": 1.75, "PBEsol": 1.75, "RPBE": 1.59}}, "along [1-21]": {"carried_in_r²SCAN_by": "Zr in place of Al, with one Al vacancy", "activation_energy_eV": {"r²SCAN": 1.75, "PBEsol": 1.75, "RPBE": 1.59}}, "segregation_energy_eV_negative_if_bound": {"r²SCAN": -0.4, "PBEsol": -0.36, "RPBE": -0.32}, "easiest_top_over_the_lowest_state_in_the_perfect_crystal_eV": {"r²SCAN": 1.35, "PBEsol": 1.39, "RPBE": 1.27}, "easiest_direction_less_the_perfect_crystal_eV": {"r²SCAN": -0.16, "PBEsol": -0.2, "RPBE": -0.18}, "agreement": "The methods agree on the sign. In r²SCAN, PBEsol and RPBE the activation energy is lower along the interface. They span 0.04 eV, or 20% of the largest.", "with_the_segregation_energy_counted": {"about": "That difference plus the segregation energy is the change in the activation energy of the flux of Zr, while it's dilute and in equilibrium with the perfect crystal. A strongly bound one soon fills its sites, and then gains less.", "easiest_direction_less_the_perfect_crystal_eV": {"r²SCAN": -0.56, "PBEsol": -0.56, "RPBE": -0.5}, "agreement": "The methods agree on the sign. In r²SCAN, PBEsol and RPBE that flux has a lower activation energy along the interface. They span 0.06 eV, or 11% of the largest."}, "log10_rates": {"about": "The common logarithm of (kT/h) exp(−E/kT), per second, with that activation energy as E. The prefactor is assumed, and entropies and correlation are left out, so it may be off by a few powers of ten.", "at_100_C": {"easiest direction": {"r²SCAN": -10.7, "PBEsol": -10.7, "RPBE": -8.6, "spread": 2.1}, "perfect crystal": {"r²SCAN": -12.9, "PBEsol": -13.4, "RPBE": -11.0, "spread": 2.4}}, "at_400_C": {"easiest direction": {"r²SCAN": 0.0, "PBEsol": 0.0, "RPBE": 1.2, "spread": 1.2}, "perfect crystal": {"r²SCAN": -1.2, "PBEsol": -1.5, "RPBE": -0.1, "spread": 1.4}}}}, "structures": {"of": "Zr in place of Al, with one Al vacancy, at the interface, relaxed in r²SCAN", "cell_A": [[9.8873, 2.4465, 0.0], [-7.0623, 7.3394, 0.0], [0.0, 0.0, 23.5013]], "interface_at_z_A": 11.75, "symbols": "N N N N N N N N N N N N Ti Ti Ti Ti Ti Ti Ti Ti Ti Ti Ti Ti Al Al Al Al Al Al Al Al Al Al Al Al Al Ti Ti Ti Ti Ti Ti Ti Ti Ti Ti Ti Ti N N N N N N N N N N N N Ti Ti Ti Ti Ti Ti Ti Ti Ti Ti Ti Ti N N N N N N N N N N N N Ti Ti Ti Ti Ti Ti Ti Ti Ti Ti Ti Ti Al Al Al Al Al Al Al Al Al Al Al Al Al Al Al Al Al Al Al Al Al Al Al Al Al Al Al Al Al Al Al Al Al Al Al Al Al Al Al Al Al Al Al Al Al Al Al Al Al Al Al Al Al Al Al Al Al Al Al Al Al Al Zr", "lowest_form_A": [[-0.23, 4.52, 18.96], [-3.74, 8.15, 19.0], [2.59, 3.69, 19.0], [1.87, 6.55, 19.01], [-0.93, 7.37, 18.99], [5.45, 2.89, 19.0], [4.73, 5.71, 18.99], [8.29, 2.08, 19.01], [-2.31, 2.47, 18.96], [-3.04, 5.29, 18.96], [-5.85, 6.09, 19.01], [0.51, 1.65, 18.99], [-0.65, 2.91, 20.14], [-4.19, 6.48, 20.17], [2.17, 2.04, 20.16], [1.37, 4.91, 20.17], [-1.44, 5.74, 20.14], [4.96, 1.28, 20.16], [4.23, 4.07, 20.16], [0.68, 7.84, 20.14], [7.12, 3.33, 20.17], [-3.5, 3.64, 20.14], [3.51, 6.87, 20.14], [-6.95, 7.36, 20.14], [5.38, 4.9, 22.44], [3.92, 7.62, 22.59], [9.14, 2.45, 22.59], [-1.91, 2.46, 22.46], [-3.24, 4.95, 22.46], [-4.95, 7.61, 22.44], [0.88, 2.62, 22.44], [-0.42, 4.86, 22.46], [-1.95, 7.2, 22.44], [3.79, 2.46, 22.42], [2.73, 5.01, 22.44], [1.13, 7.11, 22.59], [6.52, 2.1, 22.44], [-4.22, 6.56, 12.86], [-0.69, 2.88, 12.85], [-1.39, 5.74, 12.87], [4.96, 1.25, 12.85], [2.13, 2.07, 12.86], [1.43, 4.92, 12.85], [0.73, 7.77, 12.86], [4.25, 4.1, 12.85], [3.55, 6.96, 12.87], [0.02, 0.03, 12.86], [7.08, 3.29, 12.87], [-3.51, 3.7, 12.86], [-2.57, 6.96, 14.03], [0.96, 3.29, 14.03], [0.26, 6.14, 14.03], [6.61, 1.66, 14.03], [3.78, 2.47, 14.03], [3.08, 5.32, 14.03], [2.38, 8.18, 14.03], [5.9, 4.51, 14.03], [-4.69, 4.92, 14.03], [1.67, 0.43, 14.03], [-1.16, 1.25, 14.03], [-1.86, 4.1, 14.03], [-3.04, 5.32, 15.24], [0.49, 1.65, 15.24], [-0.21, 4.51, 15.24], [-0.92, 7.37, 15.24], [3.32, 0.84, 15.24], [2.61, 3.7, 15.24], [1.9, 6.55, 15.24], [5.43, 2.88, 15.24], [4.73, 5.73, 15.24], [-5.86, 6.14, 15.24], [8.26, 2.06, 15.24], [-2.33, 2.47, 15.24], [-1.39, 5.73, 16.5], [2.14, 2.06, 16.51], [1.43, 4.92, 16.5], [0.73, 7.77, 16.51], [4.97, 1.25, 16.51], [4.25, 4.1, 16.51], [3.55, 6.95, 16.51], [7.09, 3.28, 16.5], [-3.51, 3.69, 16.5], [-4.22, 6.54, 16.5], [0.03, 0.02, 16.51], [-0.68, 2.88, 16.5], [-1.86, 4.09, 17.76], [-5.38, 7.75, 17.77], [0.97, 3.28, 17.77], [0.26, 6.14, 17.78], [-2.57, 6.95, 17.77], [3.79, 2.46, 17.78], [3.07, 5.32, 17.78], [6.62, 1.66, 17.78], [5.9, 4.5, 17.77], [-4.7, 4.9, 17.78], [2.38, 8.17, 17.78], [-1.15, 1.24, 17.78], [6.6, 4.06, 1.29], [5.23, 6.55, 1.31], [-6.1, 6.57, 1.36], [-0.45, 1.63, 1.29], [-1.85, 4.07, 1.3], [-3.28, 6.56, 1.3], [2.39, 1.66, 1.29], [1.01, 4.08, 1.29], [-0.42, 6.51, 1.32], [5.2, 1.62, 1.3], [3.83, 4.07, 1.3], [2.44, 6.51, 1.35], [0.94, 8.93, 1.35], [-4.64, 5.73, 3.62], [0.97, 0.83, 3.63], [-0.43, 3.25, 3.58], [-1.85, 5.7, 3.57], [-3.27, 8.17, 3.62], [2.41, 3.26, 3.64], [1.0, 5.7, 3.61], [-0.45, 8.13, 3.64], [5.21, 3.27, 3.64], [3.84, 5.71, 3.64], [2.39, 8.15, 3.63], [8.02, 3.26, 3.61], [6.65, 5.71, 3.62], [-3.22, 4.94, 5.97], [-4.76, 7.42, 5.96], [0.95, 2.46, 5.94], [-0.35, 4.8, 5.84], [-1.89, 7.35, 5.89], [3.82, 2.46, 6.01], [2.52, 4.9, 5.95], [0.95, 7.22, 5.94], [6.6, 2.38, 5.95], [5.3, 4.92, 6.0], [3.87, 7.39, 5.91], [9.37, 2.4, 5.88], [-1.86, 2.39, 5.94], [-0.61, 2.88, 8.32], [-4.23, 6.47, 8.39], [2.2, 2.01, 8.34], [1.36, 4.93, 8.35], [5.0, 1.34, 8.32], [4.17, 4.08, 8.35], [3.47, 6.87, 8.45], [0.73, 7.91, 8.47], [7.16, 3.38, 8.36], [6.38, 6.07, 8.36], [0.14, 0.0, 8.43], [-0.23, 4.52, 10.62], [-3.74, 8.19, 10.63], [2.58, 3.69, 10.63], [1.9, 6.55, 10.66], [-0.93, 7.38, 10.63], [5.44, 2.88, 10.63], [4.74, 5.74, 10.64], [-5.84, 6.12, 10.66], [8.25, 2.09, 10.66], [-2.34, 2.47, 10.64], [-3.03, 5.32, 10.64], [0.49, 1.68, 10.64], [-1.42, 5.78, 8.24]], "top_of_the_easiest_route_A": [[-0.23, 4.52, 18.96], [-3.74, 8.15, 19.0], [2.59, 3.69, 19.0], [1.87, 6.55, 19.01], [-0.93, 7.37, 18.99], [5.45, 2.89, 19.0], [4.73, 5.71, 18.99], [8.29, 2.08, 19.01], [-2.31, 2.47, 18.96], [-3.04, 5.29, 18.96], [-5.85, 6.09, 19.01], [0.51, 1.65, 18.99], [-0.65, 2.91, 20.14], [-4.19, 6.48, 20.17], [2.17, 2.04, 20.16], [1.37, 4.91, 20.17], [-1.44, 5.74, 20.14], [4.96, 1.28, 20.16], [4.23, 4.07, 20.16], [0.68, 7.84, 20.14], [7.12, 3.33, 20.17], [-3.5, 3.64, 20.14], [3.51, 6.87, 20.14], [-6.95, 7.36, 20.14], [5.38, 4.9, 22.44], [3.92, 7.62, 22.59], [9.14, 2.45, 22.59], [-1.91, 2.46, 22.46], [-3.24, 4.95, 22.46], [-4.95, 7.61, 22.44], [0.88, 2.62, 22.44], [-0.42, 4.86, 22.46], [-1.95, 7.2, 22.44], [3.79, 2.46, 22.42], [2.73, 5.01, 22.44], [1.13, 7.11, 22.59], [6.52, 2.1, 22.44], [-4.26, 6.55, 12.84], [-0.71, 2.88, 12.85], [-1.42, 5.74, 12.86], [4.92, 1.26, 12.87], [2.12, 2.07, 12.83], [1.39, 4.92, 12.89], [0.68, 7.8, 12.9], [4.23, 4.11, 12.87], [3.5, 6.96, 12.89], [-0.01, 0.03, 12.86], [7.05, 3.31, 12.88], [-3.55, 3.71, 12.86], [-2.6, 6.96, 14.02], [0.94, 3.28, 14.02], [0.23, 6.15, 14.04], [6.57, 1.68, 14.04], [3.76, 2.48, 14.03], [3.05, 5.33, 14.04], [2.35, 8.19, 14.04], [5.88, 4.52, 14.04], [-4.72, 4.92, 14.02], [1.65, 0.44, 14.01], [-1.18, 1.25, 14.03], [-1.89, 4.11, 14.02], [-3.06, 5.33, 15.23], [0.48, 1.66, 15.23], [-0.24, 4.51, 15.24], [-0.95, 7.37, 15.25], [3.29, 0.84, 15.23], [2.59, 3.69, 15.24], [1.88, 6.56, 15.26], [5.41, 2.88, 15.25], [4.71, 5.74, 15.25], [-5.88, 6.14, 15.24], [8.24, 2.07, 15.25], [-2.35, 2.48, 15.24], [-1.41, 5.73, 16.5], [2.13, 2.06, 16.51], [1.41, 4.92, 16.51], [0.71, 7.78, 16.51], [4.95, 1.25, 16.51], [4.24, 4.1, 16.51], [3.53, 6.95, 16.51], [7.07, 3.29, 16.51], [-3.52, 3.69, 16.5], [-4.23, 6.54, 16.5], [0.01, 0.02, 16.51], [-0.69, 2.88, 16.5], [-1.87, 4.1, 17.76], [-5.39, 7.76, 17.77], [0.96, 3.28, 17.77], [0.25, 6.14, 17.78], [-2.57, 6.95, 17.77], [3.78, 2.46, 17.78], [3.06, 5.32, 17.78], [6.61, 1.66, 17.78], [5.9, 4.5, 17.78], [-4.7, 4.91, 17.78], [2.37, 8.17, 17.79], [-1.15, 1.24, 17.78], [6.69, 4.01, 1.27], [5.3, 6.51, 1.3], [-6.01, 6.55, 1.36], [-0.36, 1.6, 1.29], [-1.77, 4.05, 1.29], [-3.18, 6.52, 1.3], [2.48, 1.63, 1.29], [1.1, 4.06, 1.26], [-0.34, 6.48, 1.31], [5.29, 1.59, 1.31], [3.92, 4.04, 1.29], [2.53, 6.48, 1.36], [1.05, 8.9, 1.36], [-4.52, 5.68, 3.6], [1.14, 0.8, 3.58], [-0.3, 3.23, 3.54], [-1.7, 5.67, 3.59], [-3.09, 8.14, 3.62], [2.56, 3.23, 3.6], [1.13, 5.64, 3.62], [-0.29, 8.09, 3.64], [5.36, 3.21, 3.63], [3.96, 5.64, 3.63], [2.54, 8.1, 3.64], [8.17, 3.22, 3.59], [6.76, 5.66, 3.57], [-3.02, 4.83, 5.88], [-4.45, 7.31, 5.87], [1.15, 2.38, 5.83], [-0.23, 4.82, 5.92], [-1.62, 7.27, 5.96], [4.0, 2.36, 6.07], [2.59, 4.74, 5.97], [1.22, 7.2, 5.95], [6.84, 2.35, 5.94], [5.43, 4.83, 5.96], [4.05, 7.27, 5.9], [9.65, 2.38, 5.84], [-1.65, 2.4, 5.87], [-1.54, 4.02, 8.25], [-3.02, 6.59, 8.22], [2.02, 2.81, 8.29], [-0.09, 6.33, 8.31], [5.5, 1.49, 8.32], [4.36, 3.98, 8.36], [1.27, 8.79, 8.16], [7.0, 3.93, 8.23], [5.68, 6.53, 8.25], [-5.76, 6.56, 8.06], [-0.25, 1.5, 8.08], [-0.25, 4.52, 10.61], [-3.78, 8.14, 10.52], [2.6, 3.89, 10.64], [1.65, 6.64, 10.73], [-1.0, 7.42, 10.66], [5.43, 2.92, 10.68], [4.66, 5.75, 10.66], [-6.0, 6.06, 10.63], [8.2, 2.16, 10.69], [-2.34, 2.55, 10.64], [-3.07, 5.33, 10.64], [0.52, 1.65, 10.62], [2.88, 6.38, 8.31]]}, "run_times": ["search for forms and paths on the learned potential PET-MAD, 14 runs (107 to 161 atoms): 3 to 3,318 s each on 8 vCPUs (AMD EPYC, Intel Xeon).", "search for forms and paths on the learned potential PET-MAD, 2 runs (160 to 162 atoms): 1,788 to 12,811 s each on 16 vCPUs (AMD EPYC).", "force constants on the learned potential PET-MAD, from which DFT's optimiser starts, 10 runs (160 to 161 atoms): 42 to 260 s each on 8 vCPUs (AMD EPYC, Intel Xeon).", "r²SCAN relaxations of forms, paths and saddles in the DFT code, 12 runs (160 to 161 atoms): 17 to 120 s each on one H100.", "r²SCAN single point, with a search for lower electronic states, in the DFT code, 16 runs (107 to 256 atoms): 14 to 42 s each on one H100.", "PBEsol stresses of the perfect crystal, for its lattice, in the DFT code (1 atoms): 4 s on 16 vCPUs (AMD EPYC).", "PBEsol single point, with a search for lower electronic states, in the DFT code, 8 runs (107 to 161 atoms): 13 to 34 s each on one H100.", "RPBE stresses of the perfect crystal, for its lattice, in the DFT code (1 atoms): 4 s on 16 vCPUs (AMD EPYC).", "RPBE single point, with a search for lower electronic states, in the DFT code, 8 runs (107 to 161 atoms): 13 to 28 s each on one H100.", "r²SCAN single point, with a search for lower electronic states, in the DFT code (161 atoms): 33 s on one H200.", "PBEsol single point, with a search for lower electronic states, in the DFT code (161 atoms): 21 s on one H200.", "RPBE single point, with a search for lower electronic states, in the DFT code (161 atoms): 19 s on one H200.", "r²SCAN relaxations of forms, paths and saddles in the DFT code, 6 runs (107 to 108 atoms): 93 to 192 s each on 8 vCPUs (AMD EPYC 9755).", "r²SCAN single point, with a search for lower electronic states, in the DFT code, 2 runs (108 atoms): 95 to 138 s each on 8 vCPUs (AMD EPYC).", "PBEsol single point, with a search for lower electronic states, in the DFT code (108 atoms): 62 s on 8 vCPUs (AMD EPYC).", "RPBE single point, with a search for lower electronic states, in the DFT code (108 atoms): 65 s on 8 vCPUs (AMD EPYC).", "r²SCAN relaxation, 2 runs (108 to 256 atoms): 42 to 106 s each on 8 vCPUs (AMD EPYC 9755)."]}